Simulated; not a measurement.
{"formula": "LaAu3Sn2", "space_group": "Immm", "property": "electric field gradients and quadrupole couplings", "method": {"name": "r²SCAN", "program": "dft", "known_error": "These runs use's own PAW data, which differ from the ground state's."}, "notes": ["The gradients are for atoms at rest. Vzz is the tensor's principal value of largest size. A coupling is the size of eQVzz/h, for the isotope's tabulated quadrupole moment Q (Stone, IAEA, INDC(NDS)-0833, 2021). A site's number counts its element's sites in the structure's order.", "Spin–orbit coupling is left out, which can move the gradients at and beside Au and Sn. In our tests it moved some heavy elements' by next to nothing, and Bi's in Bi₂Se₃ by over half."], "caution": "Some of these results are doubtful; see the notes after them.", "values": {"sites": {"La": {"Vzz_1e21_V_per_m2": -2.53, "asymmetry": 0.96, "isotope": "139La", "quadrupole_coupling_size_MHz": 12.6, "highest_NQR_line_MHz": 2.44}, "Au1": {"Vzz_1e21_V_per_m2": 20.5, "asymmetry": 0.67, "Vzz_axis": "along c", "isotope": "197Au", "quadrupole_coupling_size_MHz": 271, "highest_NQR_line_MHz": 145}, "Au2": {"Vzz_1e21_V_per_m2": -4.87, "asymmetry": 0.38, "Vzz_axis": "towards a neighbouring Sn", "isotope": "197Au", "quadrupole_coupling_size_MHz": 64.4, "highest_NQR_line_MHz": 33.0}, "Sn1": {"Vzz_1e21_V_per_m2": -10.5, "asymmetry": 0.95}, "Sn2": {"Vzz_1e21_V_per_m2": 5.45, "asymmetry": 0.42}}}, "structure": {"cell": {"a": 4.848, "b": 7.784, "c": 14.956}, "sites": [["La", "4i", 0, 0, 0.1393], ["Au", "4g", 0, 0.3256, 0], ["Au", "8l", 0, 0.2278, 0.3137], ["Sn", "4h", 0, 0.3134, 0.5], ["Sn", "4j", 0.5, 0, 0.3245]], "relaxed_in": "r²SCAN", "starting_structure": "a calculated one from the Alexandria database"}, "ground_state": {"method": "r²SCAN", "program": "dft", "energy_above_hull_meV_per_atom": 39, "magnetic_order": "none"}, "notes_on_the_results": {"notes": ["By Löwdin's projections in the DFT code, Au1's d orbitals hold 9.65 electrons, and dxy + dx²−y² − (dxz + dyz)/2 − dz² is −0.01, with z along the axis of Vzz; Au2's d orbitals hold 9.66 electrons, and dxy + dx²−y² − (dxz + dyz)/2 − dz² is +0.01, with z along the axis of Vzz. These counts move charge from anions to cations, so they compare only between sites with like neighbours, and to about 0.03 electron. A positive imbalance makes Vzz more positive, but uneven p orbitals, which aren't counted, often outweigh it.", "The gradient at Au1 and Au2 is less sure than the known error says. Those of linear gold(I) were 11 to 38% too small, and those of square-planar gold(III) up to 1.9 mm/s off, most of all where the measured one is near zero.", "At La, Sn1 and Sn2, a coarser mesh of k-points may change the gradient by up to a quarter, or by 0.04 × 10²¹ V/m² where it is small.", "Where the asymmetry is near 1, Vzz's sign and axis say little."]}, "run_times": {"this_property": ["r²SCAN single point with electric field gradients (12 atoms, 648 k-points): 2.7 min on 4 vCPUs (Intel Xeon).", "r²SCAN single point with electric field gradients on a coarser k-mesh as a check (12 atoms, 320 k-points): 27 s on 4 vCPUs (Intel Xeon).", "r²SCAN single point (12 atoms, 320 k-points): 18 s on 16 vCPUs (AMD EPYC).", "Together these used 18 vCPU-minutes."]}}